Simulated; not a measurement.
{"formula": "Bi4Ta2O11", "space_group": "P-1", "property": "orbital make-up of the electronic states", "method": {"name": "r²SCAN, with Löwdin's projections of the states", "program": "our DFT code", "known_error": "In our tests on 61 crystals, our DFT code and VASP agreed within 0.05 eV on a centre and 1 point on a share nine times in ten, but another choice of orbitals often changes a share by 10 to 60% of itself, and typically moves a centre by 0.1 eV, or by 0.3 for an early metal's d and 0.7 for a metal's p."}, "notes": ["Our DFT code projects the states on free atoms' orbitals, made orthogonal by Löwdin's method, and our own script averages over energy, so counts and shares are approximate.", "A shell's centre is the mean energy of the middle 80% of its filled states, over all its element's atoms, and its marks are the means around their 10% and 90% points. Its count includes its share of the bonds, so a formally empty shell has one too.", "What a shell has below the lowest energy that is counted, as in the 2s bands of N, O and F, is left out, so its count can be short.", "Energies are from the valence-band top, and states are counted down to −12 eV, or −17 for Bi 6s. A shell may have gaps between its marks, so its centre is a mean and needn't be a level. Weight in a distant band can pull a mark far out, and the centre too.", "The shares of the highest filled and the lowest empty state are means over any states that are degenerate with them. Those within 0.3 eV can differ, since a flatter band nearby can outweigh that state.", "The rest of the states lies in shells that aren't named, such as most elements' outer s, or in no orbital, as between the atoms. Most metals' empty p shells aren't projected on, so their neighbours' counts and shares take in part of that weight.", "These states are calculated without spin–orbit coupling, which would split Bi 6p and Ta 5d.", "The remaining notes are on the crystal's structure and ground state.", "With spin–orbit coupling a gap in r²SCAN is usually too narrow, so it needn't be nearer the real one than the gap without."], "caution": "The crystal's structure or ground state is in some doubt; see the notes after the results.", "values": {"filled_shells": {"Bi 6s": {"electrons_per_atom": 1.8, "centre_eV": -8.13, "lower_mark_eV": -10.0, "upper_mark_eV": -0.8}, "Bi 6p": {"electrons_per_atom": 1.3, "centre_eV": -3.72, "lower_mark_eV": -5.2, "upper_mark_eV": -1.5}, "Ta 5d": {"electrons_per_atom": 2.3, "centre_eV": -3.99, "lower_mark_eV": -5.5, "upper_mark_eV": -2.0}, "O 2p": {"electrons_per_atom": 5.0, "centre_eV": -2.69, "lower_mark_eV": -5.3, "upper_mark_eV": -0.9}}, "shares_within_0.3_eV_of_the_valence_band_top_percent": {"O 2p": 77, "Bi 6s": 17, "Bi 6p": 3, "Ta 5d": 1, "the rest": 2}, "shares_within_0.3_eV_of_the_conduction_band_bottom_percent": {"Ta 5d": 42, "Bi 6p": 38, "O 2p": 10, "Bi 6s": 2, "the rest": 8}, "shares_of_the_highest_filled_state_percent": {"O 2p": 79, "Bi 6s": 17, "Bi 6p": 2, "Ta 5d": 1, "the rest": 2}, "shares_of_the_lowest_empty_state_percent": {"Ta 5d": 89, "O 2p": 5, "Bi 6p": 4, "the rest": 1}}, "structure": {"cell": {"a": 6.614, "b": 7.667, "c": 9.943, "alpha": 79.01, "beta": 89.57, "gamma": 89.87}, "sites": [["Bi", "2i", 0.0679, 0.0488, 0.3168], ["Bi", "2i", 0.1093, 0.5459, 0.3316], ["Bi", "2i", 0.249, 0.8733, 0.023], ["Bi", "2i", 0.2646, 0.375, 0.0196], ["Ta", "2i", 0.4105, 0.2025, 0.6907], ["Ta", "2i", 0.4155, 0.7031, 0.6864], ["O", "2i", 0.0409, 0.0874, 0.1048], ["O", "2i", 0.0949, 0.6132, 0.1179], ["O", "2i", 0.1315, 0.2574, 0.6513], ["O", "2i", 0.1315, 0.6566, 0.6732], ["O", "2i", 0.2832, 0.2692, 0.2623], ["O", "2i", 0.2862, 0.8542, 0.2628], ["O", "2i", 0.3428, 0.9464, 0.7131], ["O", "2i", 0.3884, 0.1756, 0.8947], ["O", "2i", 0.4125, 0.6333, 0.9013], ["O", "2i", 0.482, 0.4538, 0.6848], ["O", "2i", 0.494, 0.7825, 0.4998]], "relaxed_in": "r²SCAN", "starting_structure": "a calculated one from the Materials Project"}, "ground_state": {"method": "r²SCAN", "program": "our DFT code", "energy_above_hull_meV_per_atom": 0, "magnetic_order": "none"}, "notes_on_the_results": {"notes": ["The remaining notes are on the crystal's structure and ground state.", "The ground state's band edges weren't searched for again with spin–orbit coupling, so its gap with that may be too wide.", "Without spin–orbit coupling, a wide gap in r²SCAN of an oxide of Bi is typically within about 10% of the measured edge of absorption."]}, "run_times": {"this_property": ["Our DFT code, r²SCAN single point with density of states (34 atoms, 48 k-points, 432-point k-mesh for the density of states): 99 s on 16 vCPUs (AMD EPYC)."]}}